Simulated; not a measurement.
{"formula": "Ba4B11O20F", "space_group": "Cmc2_1", "property": "Pockels effect", "method": {"name": "r²SCAN perturbation theory for χ⁽²⁾, the Raman tensors, the Born charges and the vibrations at Γ, in a clamped cell at 0 K and at low optical frequency", "program": "The DFT code, with our own scripts for combining those by Veithen, Gonze and Ghosez's formula", "known_error": "In our tests of χ⁽²⁾, from which the electrons' part follows, on 17 crystals with gaps over 1.5 eV in r²SCAN, a main entry was typically 15% from the one measured with infrared light and at worst 3 times it, in NaNO₂, and small entries were far rougher."}, "notes": ["The electrons' response keeps r²SCAN's own gap, which is about 5.6 eV on its k-mesh, though a mesh can miss the band edges. The electrons' part of r doesn't rest on the vibrations, and is given for its own best directions.", "The remaining notes are on the crystal's structure and ground state.", "The gap in r²SCAN is typically 20 to 30% too narrow, by our tests."], "caution": "Some of these results are doubtful; see the notes after them.", "values": {"largest_r_pm_per_V": null, "largest_n3r_pm_per_V": null, "largest_n3r_over_the_permittivity_along_the_field_pm_per_V": null, "largest_electrons_part_pm_per_V": 0.51, "refractive_indices_for_light_polarised": {"along a": 1.634, "along b": 1.645, "along c": 1.631}}, "structure": {"cell": {"a": 18.841, "b": 10.727, "c": 8.648}, "sites": [["Ba", "4a", 0, 0.0845, 0], ["Ba", "4a", 0, 0.3283, 0.3689], ["Ba", "8b", 0.1728, 0.2519, 0.7037], ["B", "4a", 0, 0.3279, 0.7795], ["B", "8b", 0.0652, 0.4167, 0.0112], ["B", "8b", 0.148, 0.2536, 0.1033], ["B", "8b", 0.1627, 0.0993, 0.3143], ["B", "8b", 0.1798, 0.032, 0.0493], ["B", "8b", 0.19, 0.4671, 0.0295], ["O", "4a", 0, 0.2421, 0.6663], ["O", "4a", 0, 0.4761, 0.0544], ["O", "8b", 0.063, 0.369, 0.8481], ["O", "8b", 0.08, 0.3129, 0.1144], ["O", "8b", 0.1224, 0.4878, 0.5188], ["O", "8b", 0.1425, 0.1435, 0.0029], ["O", "8b", 0.1535, 0.0794, 0.4688], ["O", "8b", 0.1652, 0.0014, 0.214], ["O", "8b", 0.1713, 0.2185, 0.262], ["O", "8b", 0.203, 0.3409, 0.0395], ["O", "8b", 0.2434, 0.4471, 0.5291], ["F", "4a", 0, 0.0888, 0.2957]], "relaxed_in": "r²SCAN", "starting_structure": "a measured one from the Crystallography Open Database"}, "ground_state": {"method": "r²SCAN", "program": "dft", "energy_above_hull_meV_per_atom": 0, "magnetic_order": "none"}, "notes_on_the_results": {"notes": ["No r is given. A vibration at Γ is imaginary, at 48i cm⁻¹, so in r²SCAN the crystal would distort, unless zero-point motion or heat holds it. The ions' response is given only at a minimum. That vibration's kinetic energy is 77% O and 14% Ba. Moving the atoms along the vibration at 48i cm⁻¹ would lower the space group to P2_1."]}, "run_times": {"this_property": ["r²SCAN DFPT Raman tensors and χ⁽²⁾ with their ground state (72 atoms, 2×2×2 k-mesh, 12-point k-mesh for the density and further k-points of its own for the field's response): 2.1 min on 16 vCPUs (AMD EPYC).", "r²SCAN DFPT Γ-point phonons, permittivity and Born charges with their ground state (72 atoms, 16 k-points, further k-points of its own for the field's response): 13 min on 16 vCPUs (Intel Xeon).", "Together these used 3.9 vCPU-hours."]}}